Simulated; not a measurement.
{"material": "YNi on InAlP₂(001)", "family": "metallic compounds on III–V and II–VI semiconductors", "design": {"semiconductor": "InAlP2", "face": "(001)", "contact": "YNi"}, "name": "YNi on InAlP₂(001)", "semiconductor": "InAlP2", "semiconductor_face": "(001)", "contact": "YNi", "contact_structure": "relaxed from COD 2106095", "contact_space_group": "Pnma", "spin": "none, so any magnetic order is left out", "terminating_element": null, "segregated_element": null, "method": "Periodic cells of alternating semiconductor and contact, each with two interfaces and its own orientation of the contact, which takes the strain. The learned potential PET-MAD chose each cell's endings and arrangement. Our DFT code then relaxed all but the semiconductor's middle in r²SCAN (PAW, 480 eV). A barrier joins r²SCAN's Fermi level to the bulk's HSE06 band edges through the electrostatic potential in that middle, with spin–orbit coupling in the valence edge. It and the interface energy are means of the cell's two interfaces. The interface energy is against the bulk semiconductor and the strained contact, whose strain energy is the learned potential's, at the chemical potentials given, which are in the middle of any range that is left free, and against the pure element for any added atoms. That with no reservoir has each cell at the potentials that favour it least, of those that the two crystals allow with the difference between the two mixed elements held as given. A relaxation has settled once its forces are under 0.12 eV/Å and the next step promises under 0.03 eV, or once they are under 0.35 eV/Å and two steps have gained under 0.03 eV.", "check_against_measurements": {"summary": "This method failed its comparison with measurements on such contacts. Against 47 published barriers of cleanly laid contacts on III–V crystals, nearly all pure metals and two on an antimony-covered face, it was 0.30 eV off (root mean square), and 0.19 eV too low on average. The difference between two contacts on one crystal was 0.22 eV off, which is worse than the 0.17 eV of predicting none, though the difference between two semiconductors under one metal did beat that. These compounds, the ordered alloys and interface energies are unchecked. So these values are this method's, and aren't known to be a real contact's.", "properties": {}}, "notes": ["every interface is clean and at 0 K; the search lets the outer 3 to 4 Å of each crystal mix, which for a reactive metal can take up most or all of the contact, as that may be only 11 Å thick", "the search is short and can miss the lowest arrangement, and the barriers have no image lowering or band bending", "the k-mesh is shifted to leave out the zone's centre, so states at a band's very edge aren't sampled; a negative barrier means that the Fermi level lies in the band, and its size is rough", "VASP supplied the band edges' small steps from the k-mesh to the true extrema, and the spin–orbit shift", "the two mixed elements' chemical potentials differ as the energies of formation of InP and AlP do, or as nearly as the contact allows", "InAlP₂ is an ordered crystal, which stands for the alloy with equal parts"], "caution": "Some of these results are doubtful; see the notes after them.", "electron_barrier_eV": 0.94, "hole_barrier_eV": 1.3, "hse06_band_gap_eV": 2.23, "interface_energy_J_per_m2": -1.41, "interface_energy_with_no_reservoir_J_per_m2": -0.99, "values_are": "means over the cells", "cells_without_a_result": 0, "barrier_standard_error_eV": 0.18, "barrier_standard_error_is": "from these cells' scatter", "chemical_potentials_against_the_elements_eV": {"In": -0.36, "Al": -1.1, "P": -0.36, "Y": -0.39, "Ni": -0.39}, "cells": [{"contact_face": "(100)", "contact_strains_percent": [4.5, 3.4], "area_angstrom2": 96.6, "formula": "Al24In24Ni24P57Y29", "electron_barrier_eV": 0.76, "hole_barrier_eV": 1.48, "interface_energy_J_per_m2": -1.55, "rough_electron_barriers_at_the_semiconductors_upper_and_lower_faces_from_the_field_in_its_middle_eV": [0.66, 0.86], "depth_of_the_deepest_atom_whose_bonding_differs_from_the_bulks_angstrom": 4.1, "k_mesh": [6, 2, 1], "largest_force_eV_per_angstrom": 0.082, "relaxation_settled": true, "thickest_mixed_layer_angstrom": 5.0, "contact_atoms": 53, "contact_atoms_over_3.6_angstrom_from_the_semiconductors": 9, "structure_from_the_learned_potential": {"lattice_angstrom": [[4.012, 4.012, 0.0], [-12.035, 12.035, 0.0], [-5.079, 2.995, 35.525]], "species": ["P", "Ni", "Ni", "Ni", "P", "Ni", "Ni", "P", "P", "Ni", "Ni", "Y", "Y", "P", "Ni", "P", "Y", "Y", "Y", "P", "In", "Y", "In", "In", "In", "In", "In", "Y", "P", "P", "P", "P", "P", "P", "Al", "Al", "Al", "Al", "Al", "Al", "P", "P", "P", "P", "P", "P", "In", "In", "In", "In", "In", "In", "P", "P", "P", "P", "P", "P", "Al", "Al", "Al", "Al", "Al", "Al", "P", "P", "P", "P", "P", "P", "In", "In", "In", "In", "In", "In", "P", "P", "P", "P", "P", "P", "Al", "Al", "Al", "Al", "Al", "Al", "P", "P", "P", "P", "P", "P", "In", "In", "In", "In", "In", "In", "P", "P", "P", "P", "P", "Al", "Al", "Al", "Al", "Al", "Al", "P", "P", "P", "P", "Y", "P", "Y", "Y", "Y", "Ni", "Y", "Y", "P", "Ni", "Ni", "Ni", "Ni", "P", "P", "P", "Ni", "Ni", "Ni", "Y", "Y", "Y", "Y", "Y", "Y", "Y", "Y", "Ni", "Ni", "Ni", "Ni", "Ni", "Ni", "Ni", "Ni", "Y", "Y", "Y", "Y", "Y", "Y", "Y", "Y"], "cartesian_positions_angstrom": [[-2.253, 6.871, -14.616], [-8.118, 13.222, -14.576], [1.09, 4.098, -14.453], [-5.548, 10.533, -14.344], [-5.92, 12.901, -14.253], [-1.523, 4.633, -14.096], [-8.152, 10.414, -14.024], [-10.243, 13.872, -14.116], [-3.307, 10.329, -13.852], [-8.677, 15.337, -13.536], [-2.116, 8.627, -13.33], [0.185, 6.757, -12.989], [-4.908, 7.792, -12.906], [2.326, 5.051, -12.628], [-6.597, 14.198, -12.571], [-6.589, 9.976, -12.397], [0.165, 3.203, -12.107], [-8.645, 12.232, -12.12], [-4.519, 12.045, -12.043], [-4.856, 5.096, -11.667], [-2.252, 5.319, -11.604], [-8.182, 15.794, -10.778], [-5.987, 13.819, -9.965], [-5.795, 7.031, -9.906], [-2.222, 2.701, -9.899], [-10.078, 13.644, -9.722], [-6.072, 10.641, -9.718], [-1.948, 7.687, -9.486], [-3.866, 9.907, -8.475], [-0.169, 1.956, -8.351], [-3.932, 6.012, -8.338], [-0.096, 6.095, -8.28], [-8.011, 14.074, -8.287], [-8.04, 9.976, -8.28], [0.006, 4.036, -7.07], [-3.955, 11.926, -7.047], [-8.045, 12.017, -7.001], [3.965, 4.024, -6.957], [-4.047, 7.959, -6.959], [-3.927, 4.04, -6.92], [-5.992, 12.014, -5.743], [-10.046, 12.044, -5.701], [-1.995, 8.035, -5.702], [-6.026, 8.023, -5.686], [1.961, 4.001, -5.698], [-1.936, 4.023, -5.68], [-6.018, 10.03, -4.14], [-6.018, 14.041, -4.14], [-2.006, 6.018, -4.14], [-2.006, 10.03, -4.14], [-10.03, 14.041, -4.14], [2.006, 6.018, -4.14], [-4.012, 10.03, -2.588], [-8.024, 10.03, -2.588], [0.0, 6.018, -2.588], [-4.012, 6.018, -2.588], [-8.024, 14.041, -2.588], [0.0, 2.006, -2.588], [-4.012, 12.035, -1.294], [-8.024, 12.035, -1.294], [0.0, 8.024, -1.294], [-4.012, 8.024, -1.294], [0.0, 0.0, -1.294], [0.0, 4.012, -1.294], [-6.018, 12.035, 0.0], [-10.03, 12.035, 0.0], [-2.006, 8.024, 0.0], [-6.018, 8.024, 0.0], [2.006, 4.012, 0.0], [-2.006, 4.012, 0.0], [-6.018, 10.03, 1.552], [-6.018, 14.041, 1.552], [-2.006, 6.018, 1.552], [-2.006, 10.03, 1.552], [-10.03, 14.041, 1.552], [2.006, 6.018, 1.552], [-4.012, 10.03, 3.104], [-8.024, 10.03, 3.104], [0.0, 6.018, 3.104], [-4.012, 6.018, 3.104], [-8.024, 14.041, 3.104], [0.0, 2.006, 3.104], [-4.012, 12.035, 4.398], [-8.024, 12.035, 4.398], [0.0, 8.024, 4.398], [-4.012, 8.024, 4.398], [0.0, 0.0, 4.398], [0.0, 4.012, 4.398], [-6.014, 11.96, 5.704], [-10.04, 12.054, 5.655], [-1.963, 8.026, 5.775], [-5.994, 7.962, 5.734], [1.992, 4.09, 5.664], [-2.033, 3.978, 5.707], [-6.106, 14.036, 7.114], [1.775, 2.069, 7.12], [-5.908, 9.949, 7.279], [-1.602, 5.95, 7.26], [1.632, 6.012, 7.324], [-5.8, 6.009, 7.379], [-8.095, 10.007, 8.643], [-8.177, 14.114, 8.612], [-0.186, 2.324, 8.682], [-3.665, 6.166, 8.936], [-3.91, 10.017, 8.96], [-0.142, 0.225, 9.597], [-8.228, 12.054, 9.774], [-0.099, 5.081, 9.646], [-4.302, 12.118, 10.024], [-3.04, 8.06, 10.178], [-2.581, 4.53, 10.5], [-0.725, 7.347, 10.612], [1.891, 4.445, 11.097], [-10.246, 12.202, 11.197], [-6.416, 12.137, 11.302], [-4.934, 6.086, 11.75], [-6.711, 8.18, 11.795], [-8.353, 14.25, 11.906], [-0.051, 2.459, 11.747], [-4.658, 9.99, 12.282], [-2.267, 7.635, 12.4], [-8.576, 10.148, 12.508], [0.487, 6.278, 12.846], [-2.491, 5.344, 12.906], [-10.306, 12.491, 13.411], [-6.831, 7.477, 14.012], [-1.232, 3.807, 13.855], [-4.236, 7.659, 14.032], [-2.474, 9.193, 14.051], [-7.952, 15.313, 14.288], [-5.087, 12.15, 14.432], [-4.235, 4.765, 14.245], [-0.623, 1.467, 14.361], [-9.867, 10.398, 14.807], [-1.973, 6.687, 15.401], [-4.773, 9.74, 15.805], [-7.856, 12.611, 15.504], [1.355, 3.395, 15.224], [-2.361, 3.067, 16.238], [-5.39, 6.176, 16.464], [-8.336, 9.106, 16.865], [-11.252, 12.138, 16.703], [-0.244, 5.193, 17.257], [-3.158, 8.192, 17.654], [-6.333, 11.184, 17.73], [-9.327, 14.186, 17.502], [-0.744, 7.655, 17.811], [-3.662, 10.644, 18.298], [-6.873, 13.632, 18.051], [2.12, 4.676, 17.703], [-2.64, 5.697, 18.808], [-5.543, 8.589, 19.096], [-8.764, 11.837, 19.268], [0.133, 2.787, 18.829], [0.649, 6.331, 19.957], [-1.994, 9.086, 20.204], [-5.342, 12.133, 20.105], [-8.5, 15.389, 19.877]]}, "structure_relaxed_in_r2scan": {"lattice_angstrom": [[4.012, 4.012, 0.0], [-12.035, 12.035, 0.0], [-5.058, 2.943, 35.538]], "species": ["P", "Ni", "Ni", "Ni", "P", "Ni", "Ni", "P", "P", "Ni", "Ni", "Y", "Y", "P", "Ni", "P", "Y", "Y", "Y", "P", "In", "Y", "In", "In", "In", "In", "In", "Y", "P", "P", "P", "P", "P", "P", "Al", "Al", "Al", "Al", "Al", "Al", "P", "P", "P", "P", "P", "P", "In", "In", "In", "In", "In", "In", "P", "P", "P", "P", "P", "P", "Al", "Al", "Al", "Al", "Al", "Al", "P", "P", "P", "P", "P", "P", "In", "In", "In", "In", "In", "In", "P", "P", "P", "P", "P", "P", "Al", "Al", "Al", "Al", "Al", "Al", "P", "P", "P", "P", "P", "P", "In", "In", "In", "In", "In", "In", "P", "P", "P", "P", "P", "Al", "Al", "Al", "Al", "Al", "Al", "P", "P", "P", "P", "Y", "P", "Y", "Y", "Y", "Ni", "Y", "Y", "P", "Ni", "Ni", "Ni", "Ni", "P", "P", "P", "Ni", "Ni", "Ni", "Y", "Y", "Y", "Y", "Y", "Y", "Y", "Y", "Ni", "Ni", "Ni", "Ni", "Ni", "Ni", "Ni", "Ni", "Y", "Y", "Y", "Y", "Y", "Y", "Y", "Y"], "cartesian_positions_angstrom": [[-2.324, 6.846, -14.51], [-8.121, 13.251, -14.561], [1.068, 4.169, -14.454], [-5.58, 10.563, -14.376], [-5.909, 12.984, -14.266], [-1.498, 4.694, -14.049], [-8.187, 10.442, -14.111], [-10.264, 13.876, -14.146], [-3.354, 10.337, -13.857], [-8.722, 15.344, -13.526], [-2.115, 8.676, -13.382], [0.157, 6.761, -12.918], [-4.939, 7.826, -12.85], [2.328, 5.054, -12.618], [-6.666, 14.192, -12.558], [-6.67, 10.018, -12.48], [0.195, 3.188, -12.143], [-8.683, 12.218, -12.137], [-4.552, 12.064, -12.079], [-4.895, 5.13, -11.674], [-2.29, 5.311, -11.566], [-8.244, 15.803, -10.724], [-5.993, 13.864, -9.949], [-5.84, 6.995, -9.888], [-2.173, 2.683, -9.896], [-10.059, 13.567, -9.691], [-6.021, 10.62, -9.755], [-1.932, 7.683, -9.465], [-3.843, 9.902, -8.406], [-0.147, 1.941, -8.328], [-3.923, 6.008, -8.328], [-0.065, 6.089, -8.283], [-8.001, 14.06, -8.255], [-8.02, 9.974, -8.299], [0.013, 4.029, -7.068], [-3.957, 11.94, -7.046], [-8.029, 12.0, -7.01], [3.972, 4.015, -6.944], [-4.026, 7.943, -6.937], [-3.919, 4.036, -6.919], [-5.986, 12.014, -5.728], [-10.03, 12.04, -5.697], [-1.976, 8.028, -5.69], [-6.022, 8.025, -5.677], [1.963, 4.0, -5.686], [-1.932, 4.02, -5.672], [-6.018, 10.03, -4.14], [-6.018, 14.041, -4.14], [-2.006, 6.018, -4.14], [-2.006, 10.03, -4.14], [-10.03, 14.041, -4.14], [2.006, 6.018, -4.14], [-4.012, 10.03, -2.588], [-8.024, 10.03, -2.588], [0.0, 6.018, -2.588], [-4.012, 6.018, -2.588], [-8.024, 14.041, -2.588], [0.0, 2.006, -2.588], [-4.012, 12.035, -1.294], [-8.024, 12.035, -1.294], [0.0, 8.024, -1.294], [-4.012, 8.024, -1.294], [0.0, 0.0, -1.294], [0.0, 4.012, -1.294], [-6.018, 12.035, 0.0], [-10.03, 12.035, 0.0], [-2.006, 8.024, 0.0], [-6.018, 8.024, 0.0], [2.006, 4.012, 0.0], [-2.006, 4.012, 0.0], [-6.018, 10.03, 1.552], [-6.018, 14.041, 1.552], [-2.006, 6.018, 1.552], [-2.006, 10.03, 1.552], [-10.03, 14.041, 1.552], [2.006, 6.018, 1.552], [-4.012, 10.03, 3.104], [-8.024, 10.03, 3.104], [0.0, 6.018, 3.104], [-4.012, 6.018, 3.104], [-8.024, 14.041, 3.104], [0.0, 2.006, 3.104], [-4.012, 12.035, 4.398], [-8.024, 12.035, 4.398], [0.0, 8.024, 4.398], [-4.012, 8.024, 4.398], [0.0, 0.0, 4.398], [0.0, 4.012, 4.398], [-6.021, 11.968, 5.689], [-10.045, 12.055, 5.651], [-1.956, 8.025, 5.776], [-5.999, 7.976, 5.715], [1.986, 4.086, 5.662], [-2.032, 3.97, 5.706], [-6.105, 14.032, 7.122], [1.782, 2.062, 7.129], [-5.922, 9.959, 7.277], [-1.685, 5.949, 7.283], [1.656, 6.01, 7.346], [-5.834, 6.034, 7.375], [-8.103, 10.02, 8.64], [-8.18, 14.114, 8.606], [-0.18, 2.316, 8.698], [-3.705, 6.212, 8.917], [-3.94, 10.044, 8.93], [-0.131, 0.2, 9.612], [-8.24, 12.057, 9.77], [-0.071, 5.103, 9.64], [-4.301, 12.128, 10.02], [-3.065, 8.1, 10.164], [-2.574, 4.616, 10.508], [-0.682, 7.372, 10.618], [1.874, 4.436, 11.078], [-10.249, 12.191, 11.197], [-6.428, 12.12, 11.293], [-4.951, 6.102, 11.739], [-6.731, 8.165, 11.781], [-8.322, 14.22, 11.964], [-0.036, 2.402, 11.784], [-4.655, 9.976, 12.29], [-2.254, 7.62, 12.363], [-8.586, 10.149, 12.482], [0.48, 6.25, 12.866], [-2.517, 5.396, 12.935], [-10.308, 12.456, 13.406], [-6.79, 7.482, 14.031], [-1.255, 3.832, 13.804], [-4.191, 7.606, 14.003], [-2.466, 9.184, 14.023], [-7.99, 15.363, 14.318], [-5.048, 12.164, 14.424], [-4.231, 4.829, 14.232], [-0.607, 1.522, 14.346], [-9.863, 10.41, 14.777], [-1.964, 6.725, 15.43], [-4.76, 9.734, 15.769], [-7.824, 12.63, 15.476], [1.366, 3.404, 15.242], [-2.32, 3.07, 16.221], [-5.387, 6.19, 16.462], [-8.296, 9.131, 16.826], [-11.176, 12.132, 16.704], [-0.212, 5.231, 17.273], [-3.132, 8.256, 17.716], [-6.273, 11.25, 17.698], [-9.267, 14.239, 17.493], [-0.77, 7.61, 17.814], [-3.691, 10.616, 18.265], [-6.87, 13.627, 18.005], [2.118, 4.611, 17.708], [-2.672, 5.68, 18.835], [-5.578, 8.615, 19.125], [-8.716, 11.776, 19.296], [0.134, 2.758, 18.876], [0.63, 6.324, 19.93], [-2.015, 9.112, 20.229], [-5.329, 12.114, 20.112], [-8.441, 15.322, 19.886]]}}, {"contact_face": "(110)", "contact_strains_percent": [3.4, 3.0], "area_angstrom2": 96.6, "formula": "Al23In24Ni27P55Y32", "electron_barrier_eV": 1.11, "hole_barrier_eV": 1.12, "interface_energy_J_per_m2": -1.27, "rough_electron_barriers_at_the_semiconductors_upper_and_lower_faces_from_the_field_in_its_middle_eV": [1.3, 0.92], "depth_of_the_deepest_atom_whose_bonding_differs_from_the_bulks_angstrom": 4.2, "k_mesh": [6, 2, 1], "largest_force_eV_per_angstrom": 0.051, "relaxation_settled": true, "thickest_mixed_layer_angstrom": 4.5, "contact_atoms": 59, "contact_atoms_over_3.6_angstrom_from_the_semiconductors": 18, "structure_from_the_learned_potential": {"lattice_angstrom": [[4.012, 4.012, 0.0], [-12.035, 12.035, 0.0], [2.479, -1.347, 36.193]], "species": ["P", "Ni", "Ni", "Ni", "Ni", "Ni", "Y", "Ni", "Y", "P", "P", "Ni", "Y", "Y", "P", "P", "P", "Y", "P", "Ni", "Y", "Y", "Y", "In", "In", "In", "In", "In", "In", "P", "P", "P", "P", "P", "P", "Al", "Al", "Al", "Al", "Al", "Al", "P", "P", "P", "P", "P", "P", "In", "In", "In", "In", "In", "In", "P", "P", "P", "P", "P", "P", "Al", "Al", "Al", "Al", "Al", "Al", "P", "P", "P", "P", "P", "P", "In", "In", "In", "In", "In", "In", "P", "P", "P", "P", "P", "P", "Al", "Al", "Al", "Al", "Al", "Al", "P", "P", "P", "P", "P", "P", "In", "In", "In", "In", "In", "In", "P", "P", "P", "P", "Al", "Y", "Al", "Al", "P", "Y", "Y", "P", "Al", "P", "Ni", "P", "Y", "P", "Ni", "Al", "Ni", "P", "P", "P", "Y", "Y", "Y", "Y", "Ni", "Ni", "Ni", "Ni", "Y", "Y", "Y", "Y", "Ni", "Ni", "Ni", "Ni", "Y", "Y", "Y", "Y", "Ni", "Ni", "Ni", "Ni", "Y", "Y", "Y", "Y", "Ni", "Ni", "Ni", "Ni", "Y", "Y", "Y", "Y"], "cartesian_positions_angstrom": [[-7.901, 10.727, -15.277], [-3.614, 6.207, -15.116], [-9.401, 12.398, -15.02], [1.322, 6.064, -14.444], [-3.745, 10.018, -14.581], [-8.418, 8.583, -14.527], [-1.196, 4.468, -14.245], [-6.008, 10.752, -14.168], [2.261, 2.979, -13.62], [-5.562, 5.734, -13.717], [-11.054, 12.368, -13.589], [-0.398, 1.971, -13.13], [-3.638, 7.787, -12.941], [-8.63, 10.994, -12.61], [-7.51, 13.636, -12.37], [-5.617, 9.805, -12.232], [1.722, 5.58, -12.232], [-7.295, 7.507, -12.217], [-1.976, 5.767, -11.926], [-5.922, 12.161, -11.932], [-0.047, 7.889, -12.029], [-0.041, 0.169, -10.848], [0.007, 4.003, -10.81], [-9.468, 13.467, -10.461], [-1.929, 9.822, -9.909], [-5.772, 13.816, -9.861], [-5.928, 10.696, -9.741], [-2.148, 6.862, -9.568], [-2.337, 2.713, -9.544], [-0.002, 1.977, -8.538], [-7.926, 14.088, -8.446], [-3.946, 10.069, -8.277], [-7.88, 10.081, -8.224], [-0.207, 5.846, -8.2], [-4.066, 6.009, -8.181], [0.0, 0.026, -7.098], [-8.013, 12.114, -7.014], [-7.956, 8.042, -6.97], [-4.073, 8.056, -6.968], [0.004, 3.835, -6.983], [-0.01, 7.975, -6.938], [-5.997, 12.064, -5.716], [-10.045, 12.062, -5.746], [-2.035, 8.022, -5.689], [-6.016, 8.034, -5.636], [2.034, 3.996, -5.733], [-1.996, 3.971, -5.688], [-6.018, 10.03, -4.14], [-6.018, 14.041, -4.14], [-2.006, 6.018, -4.14], [-2.006, 10.03, -4.14], [-10.03, 14.041, -4.14], [2.006, 6.018, -4.14], [-4.012, 10.03, -2.588], [-8.024, 10.03, -2.588], [0.0, 6.018, -2.588], [-4.012, 6.018, -2.588], [-8.024, 14.041, -2.588], [0.0, 2.006, -2.588], [-4.012, 12.035, -1.294], [-8.024, 12.035, -1.294], [0.0, 8.024, -1.294], [-4.012, 8.024, -1.294], [0.0, 0.0, -1.294], [0.0, 4.012, -1.294], [-6.018, 12.035, 0.0], [-10.03, 12.035, 0.0], [-2.006, 8.024, 0.0], [-6.018, 8.024, 0.0], [2.006, 4.012, 0.0], [-2.006, 4.012, 0.0], [-6.018, 10.03, 1.552], [-6.018, 14.041, 1.552], [-2.006, 6.018, 1.552], [-2.006, 10.03, 1.552], [-10.03, 14.041, 1.552], [2.006, 6.018, 1.552], [-4.012, 10.03, 3.104], [-8.024, 10.03, 3.104], [0.0, 6.018, 3.104], [-4.012, 6.018, 3.104], [-8.024, 14.041, 3.104], [0.0, 2.006, 3.104], [-4.012, 12.035, 4.398], [-8.024, 12.035, 4.398], [0.0, 8.024, 4.398], [-4.012, 8.024, 4.398], [0.0, 0.0, 4.398], [0.0, 4.012, 4.398], [-6.062, 11.978, 5.671], [-10.019, 12.054, 5.747], [-1.975, 8.08, 5.733], [-6.019, 8.03, 5.675], [2.005, 3.903, 5.661], [-1.99, 4.068, 5.71], [-1.927, 1.959, 7.061], [-9.465, 14.063, 7.341], [-6.442, 9.986, 7.269], [-6.254, 13.957, 7.219], [-2.034, 6.083, 7.309], [-6.019, 6.095, 7.333], [-4.214, 10.255, 8.579], [0.176, 1.478, 8.709], [0.077, 5.868, 8.81], [-3.956, 6.454, 8.889], [-8.241, 8.439, 9.276], [-8.478, 11.595, 9.585], [0.44, 3.674, 9.669], [2.212, 5.746, 9.931], [-6.385, 13.462, 9.959], [-8.427, 15.2, 10.604], [-4.136, 8.67, 10.838], [-6.941, 9.683, 10.86], [-3.909, 5.459, 10.99], [-1.568, 3.778, 11.04], [-4.957, 12.937, 11.586], [-6.053, 6.404, 11.585], [0.078, 6.15, 11.995], [-9.554, 12.884, 11.902], [-7.283, 13.034, 12.327], [-8.246, 10.883, 12.583], [-2.549, 4.612, 12.744], [-2.679, 6.87, 12.733], [2.38, 4.298, 12.897], [-5.707, 11.598, 13.209], [-0.13, 2.677, 13.2], [-6.578, 8.504, 13.398], [-1.117, 9.132, 13.806], [-11.076, 11.393, 13.928], [-9.483, 14.084, 13.779], [-9.136, 9.433, 14.331], [-3.733, 7.937, 14.407], [-2.976, 3.272, 14.742], [-7.817, 12.104, 15.206], [-1.706, 5.899, 15.219], [-4.526, 10.52, 15.595], [1.785, 4.652, 15.538], [-7.29, 9.201, 16.043], [-0.986, 3.249, 15.988], [-2.471, 8.554, 16.356], [-8.304, 14.748, 16.32], [-5.095, 7.25, 16.758], [1.118, 1.442, 16.784], [-9.741, 9.955, 17.283], [-3.739, 3.905, 17.404], [-8.313, 12.747, 17.846], [-2.325, 6.702, 17.86], [-7.763, 7.896, 17.939], [-1.601, 1.968, 17.948], [-6.45, 10.596, 18.489], [-0.333, 4.519, 18.454], [-2.978, 9.37, 19.182], [-8.851, 15.408, 19.018], [-5.82, 7.931, 19.304], [0.347, 1.927, 19.562], [-1.044, 7.032, 19.863], [-6.98, 13.161, 19.764], [-3.591, 6.231, 20.366], [-9.649, 12.021, 20.252], [-8.371, 8.255, 21.0], [-2.362, 2.387, 20.595]]}, "structure_relaxed_in_r2scan": {"lattice_angstrom": [[4.012, 4.012, 0.0], [-12.035, 12.035, 0.0], [2.458, -1.343, 36.129]], "species": ["P", "Ni", "Ni", "Ni", "Ni", "Ni", "Y", "Ni", "Y", "P", "P", "Ni", "Y", "Y", "P", "P", "P", "Y", "P", "Ni", "Y", "Y", "Y", "In", "In", "In", "In", "In", "In", "P", "P", "P", "P", "P", "P", "Al", "Al", "Al", "Al", "Al", "Al", "P", "P", "P", "P", "P", "P", "In", "In", "In", "In", "In", "In", "P", "P", "P", "P", "P", "P", "Al", "Al", "Al", "Al", "Al", "Al", "P", "P", "P", "P", "P", "P", "In", "In", "In", "In", "In", "In", "P", "P", "P", "P", "P", "P", "Al", "Al", "Al", "Al", "Al", "Al", "P", "P", "P", "P", "P", "P", "In", "In", "In", "In", "In", "In", "P", "P", "P", "P", "Al", "Y", "Al", "Al", "P", "Y", "Y", "P", "Al", "P", "Ni", "P", "Y", "P", "Ni", "Al", "Ni", "P", "P", "P", "Y", "Y", "Y", "Y", "Ni", "Ni", "Ni", "Ni", "Y", "Y", "Y", "Y", "Ni", "Ni", "Ni", "Ni", "Y", "Y", "Y", "Y", "Ni", "Ni", "Ni", "Ni", "Y", "Y", "Y", "Y", "Ni", "Ni", "Ni", "Ni", "Y", "Y", "Y", "Y"], "cartesian_positions_angstrom": [[-7.857, 10.65, -15.241], [-3.608, 6.254, -15.062], [-9.377, 12.312, -14.962], [1.319, 6.03, -14.432], [-3.64, 9.966, -14.631], [-8.409, 8.512, -14.556], [-1.258, 4.467, -14.238], [-5.944, 10.647, -14.166], [2.272, 3.0, -13.653], [-5.495, 5.808, -13.691], [-11.014, 12.362, -13.526], [-0.383, 1.963, -13.138], [-3.6, 7.871, -12.896], [-8.611, 10.98, -12.594], [-7.54, 13.666, -12.342], [-5.594, 9.792, -12.172], [1.748, 5.631, -12.191], [-7.285, 7.531, -12.212], [-1.922, 5.832, -11.926], [-5.932, 12.161, -11.962], [0.005, 7.945, -11.957], [-0.039, 0.156, -10.83], [0.023, 4.032, -10.786], [-9.454, 13.396, -10.415], [-2.005, 9.803, -9.897], [-5.774, 13.789, -9.87], [-5.934, 10.679, -9.734], [-2.157, 6.872, -9.553], [-2.321, 2.822, -9.488], [0.002, 1.972, -8.53], [-7.923, 14.069, -8.436], [-3.977, 10.064, -8.24], [-7.898, 10.086, -8.216], [-0.188, 5.842, -8.23], [-4.1, 6.017, -8.198], [-0.009, 0.013, -7.096], [-8.026, 12.101, -7.0], [-7.972, 8.049, -6.959], [-4.084, 8.051, -6.958], [0.01, 3.837, -6.984], [-0.011, 7.985, -6.956], [-6.013, 12.063, -5.704], [-10.06, 12.06, -5.737], [-2.031, 8.02, -5.696], [-6.028, 8.031, -5.631], [2.027, 3.995, -5.735], [-1.997, 3.974, -5.698], [-6.018, 10.03, -4.14], [-6.018, 14.041, -4.14], [-2.006, 6.018, -4.14], [-2.006, 10.03, -4.14], [-10.03, 14.041, -4.14], [2.006, 6.018, -4.14], [-4.012, 10.03, -2.588], [-8.024, 10.03, -2.588], [0.0, 6.018, -2.588], [-4.012, 6.018, -2.588], [-8.024, 14.041, -2.588], [0.0, 2.006, -2.588], [-4.012, 12.035, -1.294], [-8.024, 12.035, -1.294], [0.0, 8.024, -1.294], [-4.012, 8.024, -1.294], [0.0, 0.0, -1.294], [0.0, 4.012, -1.294], [-6.018, 12.035, 0.0], [-10.03, 12.035, 0.0], [-2.006, 8.024, 0.0], [-6.018, 8.024, 0.0], [2.006, 4.012, 0.0], [-2.006, 4.012, 0.0], [-6.018, 10.03, 1.552], [-6.018, 14.041, 1.552], [-2.006, 6.018, 1.552], [-2.006, 10.03, 1.552], [-10.03, 14.041, 1.552], [2.006, 6.018, 1.552], [-4.012, 10.03, 3.104], [-8.024, 10.03, 3.104], [0.0, 6.018, 3.104], [-4.012, 6.018, 3.104], [-8.024, 14.041, 3.104], [0.0, 2.006, 3.104], [-4.012, 12.035, 4.398], [-8.024, 12.035, 4.398], [0.0, 8.024, 4.398], [-4.012, 8.024, 4.398], [0.0, 0.0, 4.398], [0.0, 4.012, 4.398], [-6.014, 12.036, 5.632], [-9.994, 12.048, 5.787], [-1.997, 8.059, 5.712], [-6.022, 8.042, 5.679], [2.001, 3.891, 5.676], [-2.004, 4.067, 5.708], [-1.97, 1.957, 7.065], [-9.556, 14.08, 7.456], [-6.449, 10.066, 7.201], [-5.437, 13.915, 7.185], [-2.078, 6.081, 7.296], [-6.086, 6.071, 7.284], [-4.268, 10.131, 8.57], [0.063, 1.514, 8.737], [0.005, 5.893, 8.787], [-4.048, 6.322, 8.853], [-7.816, 7.653, 10.204], [-8.464, 11.712, 9.578], [0.346, 3.705, 9.66], [2.108, 5.715, 9.954], [-6.377, 13.581, 9.692], [-8.417, 15.214, 10.536], [-4.255, 8.424, 10.748], [-6.958, 9.764, 10.786], [-4.14, 5.219, 10.892], [-1.541, 3.678, 11.143], [-5.131, 13.075, 11.509], [-6.266, 6.428, 11.551], [-0.053, 6.134, 11.979], [-9.538, 12.957, 11.92], [-7.338, 13.103, 12.51], [-8.293, 10.942, 12.547], [-2.692, 4.631, 12.662], [-2.808, 6.856, 12.673], [2.382, 4.322, 12.905], [-5.751, 11.637, 13.151], [-0.224, 2.722, 13.327], [-6.566, 8.671, 13.387], [-1.251, 9.152, 13.741], [-11.092, 11.461, 13.888], [-9.522, 14.171, 13.793], [-9.178, 9.472, 14.257], [-3.88, 7.976, 14.313], [-3.086, 3.28, 14.688], [-7.792, 12.112, 15.181], [-1.794, 5.904, 15.122], [-4.514, 10.606, 15.542], [1.72, 4.692, 15.523], [-7.348, 9.269, 16.01], [-1.13, 3.259, 16.03], [-2.54, 8.571, 16.244], [-8.417, 14.694, 16.271], [-5.137, 7.324, 16.691], [1.058, 1.447, 16.794], [-9.784, 9.974, 17.268], [-3.794, 3.918, 17.297], [-8.357, 12.757, 17.827], [-2.384, 6.725, 17.73], [-7.804, 7.916, 17.899], [-1.638, 1.965, 17.962], [-6.487, 10.596, 18.485], [-0.387, 4.556, 18.442], [-3.005, 9.392, 19.079], [-8.888, 15.375, 19.012], [-5.877, 7.942, 19.242], [0.238, 1.872, 19.56], [-1.072, 7.028, 19.738], [-6.983, 13.135, 19.735], [-3.59, 6.303, 20.316], [-9.645, 12.003, 20.253], [-8.389, 8.217, 20.995], [-2.433, 2.441, 20.575]]}}], "notes_on_the_results": {"notes": ["in cells 1 and 2 the two interfaces together are rich in the semiconductor's anions, as the search could choose among a face's endings and add atoms; a real contact with fewer to draw on could have another barrier", "in all of its cells the two crystals have mixed, so the interface isn't abrupt: the barrier there is that of the mixed layer found, and not of the contact's own crystal and face, and the interface energy includes the heat of that reaction, as far as this thin cell and short search let it go", "the search could add or remove atoms at the chemical potentials given, as if from a reservoir, and the interface energy includes what that gained; had the two crystals been their only source, with pure elements left over or the alloy's proportions shifted, the same cells would give −0.99 J/m², or less if those elements reacted in turn", "along (001) this ordered alloy is a stack of pure planes, and the search tried only three of each face's four endings, so which parent compound's layer meets the contact, and a surplus of up to a plane, may come from that limit or from only a slight preference"]}, "run_times": ["structure search with the learned potential PET-MAD, 2 runs (158 to 161 atoms): 744 to 957 s each on 16 vCPUs (AMD EPYC, Intel Xeon).", "r²SCAN relaxation in our DFT code, 2 runs (158 to 161 atoms): 234 to 472 s each on 16 vCPUs (Intel Xeon).", "r²SCAN single point in our DFT code (158 atoms): 2,752 s on 16 vCPUs (Intel Xeon).", "r²SCAN single point in our DFT code (161 atoms): 415 s on 16 vCPUs (Intel Xeon)."]}